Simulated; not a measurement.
{"formula": "Al5C3N", "space_group": "P6_3/mmc", "property": "orbital make-up of the electronic states", "method": {"name": "r²SCAN, with Löwdin's projections of the states", "program": "our DFT code", "known_error": "In our tests on 61 crystals, our DFT code and VASP agreed within 0.05 eV on a centre and 1 point on a share nine times in ten, but another choice of orbitals often changes a share by 10 to 60% of itself, and typically moves a centre by 0.1 eV, or by 0.3 for an early metal's d and 0.7 for a metal's p."}, "notes": ["Our DFT code projects the states on free atoms' orbitals, made orthogonal by Löwdin's method, and our own script averages over energy, so counts and shares are approximate.", "A shell's centre is the mean energy of the middle 80% of its filled states, over all its element's atoms, and its marks are the means around their 10% and 90% points. Its count includes its share of the bonds, so a formally empty shell has one too.", "Energies are from the valence-band top, and states are counted down to −12 eV. A shell may have gaps between its marks, so its centre is a mean and needn't be a level. Weight in a distant band can pull a mark far out, and the centre too.", "The shares of the highest filled and the lowest empty state are means over any states that are degenerate with them. Those within 0.3 eV can differ, since a flatter band nearby can outweigh that state.", "The remaining notes are on the crystal's structure and ground state.", "A measured crystal that otherwise matches it is reported with a distortion to a lower symmetry, which the calculated one lacks.", "The gap in r²SCAN is typically 20 to 30% too narrow, by our tests."], "caution": "Some of these results are doubtful; see the notes after them.", "values": {"filled_shells": {"Al 3p": {"electrons_per_atom": 1.3, "centre_eV": -5.52, "lower_mark_eV": -11.2, "upper_mark_eV": -1.3}, "C 2p": {"electrons_per_atom": 3.9, "centre_eV": -2.63, "lower_mark_eV": -6.0, "upper_mark_eV": -0.7}, "N 2p": {"electrons_per_atom": 4.6, "centre_eV": -4.57, "lower_mark_eV": -6.8, "upper_mark_eV": -1.4}}, "shares_within_0.3_eV_of_the_valence_band_top_percent": {"C 2p": 83, "Al 3p": 9, "N 2p": 4, "the rest": 3}, "shares_within_0.3_eV_of_the_conduction_band_bottom_percent": {"Al 3p": 50, "C 2p": 5, "N 2p": 1, "the rest": 43}, "shares_of_the_highest_filled_state_percent": {"C 2p": 87, "Al 3p": 6, "N 2p": 3, "the rest": 3}, "shares_of_the_lowest_empty_state_percent": {"Al 3p": 52, "C 2p": 3, "the rest": 45}}, "structure": {"cell": {"a": 3.328, "c": 20.804}, "sites": [["Al", "2c", "1/3", "2/3", 0.25], ["Al", "4e", 0, 0, 0.1541], ["Al", "4f", "1/3", "2/3", 0.0479], ["C", "2a", 0, 0, 0], ["C", "4f", "1/3", "2/3", 0.1401], ["N", "2b", 0, 0, 0.25]], "relaxed_in": "r²SCAN", "starting_structure": "a measured one from the Crystallography Open Database"}, "ground_state": {"method": "r²SCAN", "program": "our DFT code", "energy_above_hull_meV_per_atom": 46, "magnetic_order": "none"}, "notes_on_the_results": {"notes": ["What a shell has below the lowest energy that is counted, as in the 2s bands of N, O and F, is left out, so its count can be short. That limit may run through a band here, so the marks and centres of Al 3p may depend on it.", "The rest of the states lies in shells that aren't named, such as most elements' outer s, or in no orbital, as between the atoms. At the conduction-band bottom it is so large that the named shells are a poor description.", "The remaining notes are on the crystal's structure and ground state.", "The crystal's relaxation began in space group P6_3mc with 18 atoms in the primitive cell, and ended within 0.03 Å of the higher symmetry of space group P6_3/mmc."]}, "run_times": {"this_property": ["Our DFT code, r²SCAN single point with density of states (18 atoms, 243 k-points, 1,083-point k-mesh for the density of states): 9 s on 16 vCPUs (Intel Xeon)."]}}